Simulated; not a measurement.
{"formula": "Ru2TiSi", "space_group": "Fm-3m", "property": "relaxed structure and ground state", "method": {"name": "LDA", "program": "dft", "in_general": "The crystal is relaxed with density functional theory in a plane-wave PAW code, using LDA, the local density approximation, with spin. DFT starts from a learned potential's guess (PET-MAD or PET-OMat) where that lies near the starting structure, and from the starting structure too where the guess goes far. A few collinear magnetic orders are tried wherever a moment survives, and the relaxation keeps the starting symmetry unless such an order lowers it. All this is at 0 K, for perfectly ordered crystals, without zero-point energy, spin–orbit coupling, a Hubbard U or long-range dispersion forces.", "caveats": ["Its PAW files were made for PBE, and in tests two programs' LDA formation energies typically differed by 0.01 eV per atom, and by 0.02 in oxides."]}, "structure": {"cell": {"a": 5.897}, "sites": [["Ru", "8c", 0.25, 0.25, 0.25], ["Ti", "4a", 0, 0, 0], ["Si", "4b", 0.5, 0.5, 0.5]], "relaxed_in": "LDA", "starting_structure": "a calculated one from the Materials Cloud three-dimensional crystals database, as copied in the data set Massive Atomic Diversity", "before_relaxation": {"space_group": "Fm-3m", "cell": {"a": 5.933}, "sites": [["Ru", "8c", 0.25, 0.25, 0.25], ["Ti", "4a", 0, 0, 0], ["Si", "4b", 0.5, 0.5, 0.5]]}}, "values": {"volume_Å3_per_atom": 12.82, "density_g_per_cm3": 9.01, "formation_energy_eV_per_atom": -0.918, "band_gap_eV": 0.0, "magnetic_order": "none"}, "notes_on_the_results": {"notes": ["Relaxed Ru₂TiSi: space group Fm-3m, 4 atoms in the primitive cell, 12.82 Å³ per atom, 9.01 g/cm³", "Neighbours: Ru has 4 Ti at 2.55 Å, 4 Si at 2.55 Å and 6 Ru at 2.95 Å. Ti has 8 Ru at 2.55 Å and 6 Si at 2.95 Å. Si has 8 Ru at 2.55 Å and 6 Ti at 2.95 Å.", "Formation energy: −0.918 eV per atom, from hcp Ru (space group P6_3/mmc), ω-Ti (space group P6/mmm; LDA puts this form 24 meV per atom lower than hcp Ti) and Si (space group Fd-3m).", "Magnetism: no moments. No lower state came from starting with parallel spins.", "Band gap (LDA): none, as the valence and conduction bands overlap, by at least 0.25 eV. The density of states at the Fermi level, averaged over about 0.1 eV, is 0.04 per eV per atom."]}, "run_times": {"this_calculation": ["The learned potential PET-MAD, first guess at the structure, which DFT may not use (4 atoms): 12 s on 4 vCPUs (Intel Xeon).", "LDA single point, 4 runs (4 atoms): from 2 s (9×9×9 k-mesh, spin-polarised, light settings) to 3 s (9×9×9 k-mesh, light settings) on 4 vCPUs (AMD EPYC), summing to 11 s.", "LDA relaxation, 2 runs (4 atoms): 3 s (9×9×9 k-mesh, 5 steps) and 5 s (16×16×16 k-mesh, 4 steps) on 4 vCPUs (AMD EPYC).", "LDA single point with band energies, 3 runs (4 atoms, 1,024 k-points): from 3 s (bands at 5 k-points) to 5 s (bands at 413 k-points) on 4 vCPUs (AMD EPYC), summing to 12 s.", "Together these used 2.9 vCPU-minutes."]}}